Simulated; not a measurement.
{"formula": "BaSrS2", "space_group": "R3m", "property": "relaxed structure and formation energy", "method": {"name": "r²SCAN+rVV10", "program": "dft"}, "notes": ["A learned potential took the relaxation's first steps, and DFT finished it. No distortion of lower symmetry was looked for, except any that an order of spins or orbitals brings, so the crystal may be unstable against one.", "The hull is built from a list of measured and predicted phases of these elements, in the same method. Most of those were relaxed by a learned potential and then loosely by DFT, which in a few left the potential's cell as it was.", "A label such as S1 counts that element's sites, in the structure's order.", "The formation energy is relative to bcc Ba, fcc Sr (ferromagnetic in r²SCAN+rVV10, unlike the real metal; the moments lower that metal by about 8 meV per Sr atom) and orthorhombic S₈.", "The gap in r²SCAN+rVV10 is typically 20 to 30% too narrow, by our tests."], "caution": "Some of these results are doubtful; see the notes after them.", "values": {"formation_energy_eV_per_atom": -2.384, "energy_above_hull_meV_per_atom": 85, "cohesive_energy_eV_per_atom": 4.97, "band_gap_eV": 2.7, "gap_is_direct": false, "least_direct_gap_eV": 3.08, "density_g_per_cm3": 4.04, "volume_Å3_per_atom": 29.67, "magnetic_order": "none", "dimensions_of_bonding": 3, "is_polar": true, "nearest_neighbours_Å": {"Sr–S": 3.02, "Ba–S": 3.15}, "neighbours": {"Ba": "6 S (3 at 3.15 and 3 at 3.19 Å) [BaS₆ trigonal prism]", "Sr": "6 S (3 at 3.02 and 3 at 3.04 Å) [SrS₆ octahedron]", "S1": "3 Sr at 3.02 Å and 3 Ba at 3.15 Å", "S2": "3 Sr at 3.04 Å and 3 Ba at 3.19 Å"}, "shortest_distances_of_other_pairs_Å": {"Ba–Sr": 3.79}, "lowest_mixture_of_other_formulas": [{"formula": "BaS", "space_group": "Fm-3m", "share_of_atoms": 0.5, "formation_energy_eV_per_atom": -2.448, "structure_is_from": "the Materials Project"}, {"formula": "SrS", "space_group": "Fm-3m", "share_of_atoms": 0.5, "formation_energy_eV_per_atom": -2.489, "structure_is_from": "the Materials Project"}], "energy_above_that_mixture_meV_per_atom": 85}, "structure": {"cell": {"a": 4.28, "c": 22.439}, "sites": [["Ba", "3a", 0, 0, 0], ["Sr", "3a", 0, 0, 0.169], ["S", "3a", 0, 0, 0.5796], ["S", "3a", 0, 0, 0.7566]], "relaxed_in": "r²SCAN+rVV10", "before_relaxation": {"source": "a calculated one from the Alexandria database", "space_group": "R3m", "cell": {"a": 4.334, "c": 22.555}, "sites": [["Ba", "3a", 0, 0, 0], ["Sr", "3a", 0, 0, 0.1691], ["S", "3a", 0, 0, 0.5796], ["S", "3a", 0, 0, 0.7568]]}}, "notes_on_the_results": {"notes": ["Through its 6 S, Ba shares a face with 1 Sr, edges with 6 Ba and 3 Sr, and corners with 9 Sr. Through its 6 S, Sr shares a face with 1 Ba, edges with 3 Ba and 6 Sr, and corners with 9 Ba.", "Another structure of this formula, one from Alexandria in space group R-3m, lies 72 meV per atom below the crystal. That structure has a formation energy of −2.456 eV per atom and 29.8 Å³ per atom, and is listed with 4 atoms in its primitive cell. On its own mesh of k-points, that structure's gap is 2.6 eV in r²SCAN+rVV10.", "No moments survive from a start with parallel spins.", "The band gap is indirect, from Γ to the zone-boundary point k = (0, 0.5, 1). The least direct gap lies at the zone-boundary point k = (0, 0.5, 1). Here k is in the reciprocal axes of the conventional cell."], "on_the_method": {"known_error": "On compounds with a large volume per atom in our tests, it missed measured formation enthalpies by 0.06 eV per atom and volumes by 1.7% on average. Its competing phases and elements may have used any of our builds. Put on one zero, their energies agreed within 0.13 meV per atom in nine of ten, but about one magnetic run in fifty ended in another state."}}, "run_times": {"relaxation_and_ground_state": ["The learned potential PET-MAD, first guess at the structure, which DFT may not use (4 atoms): 14 s on 4 vCPUs (Intel Xeon).", "r²SCAN+rVV10 single point, 2 runs (4 atoms): 7 s (81 k-points, spin-polarised) and 7 s (392 k-points) on 4 vCPUs (Intel Xeon).", "r²SCAN+rVV10 relaxation (4 atoms, 81 k-points, 5 steps): 8 s on 4 vCPUs (Intel Xeon).", "r²SCAN+rVV10 single point with band energies, 2 runs (4 atoms, 81 k-points): 5 s (bands at 8 k-points) and 16 s (bands at 68 k-points) on 4 vCPUs (Intel Xeon).", "Together these used 3.8 vCPU-minutes."]}}